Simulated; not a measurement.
{"material": "TiTe on AlN(0001)", "family": "contacts to nitride semiconductors", "design": {"semiconductor": "AlN", "face": "(0001)", "contact": "TiTe"}, "name": "TiTe on AlN(0001)", "semiconductor": "AlN", "semiconductor_face": "(0001)", "contact": "TiTe", "contact_structure": "relaxed from COD 1539681", "contact_space_group": "P6_3/mmc", "spin": "none, so any magnetic order is left out", "terminating_element": null, "segregated_element": null, "method": "Periodic cells of alternating semiconductor and contact, each with two interfaces and its own orientation of the contact, which takes the strain. The learned potential PET-MAD chose each cell's endings and arrangement. Our DFT code then relaxed all but the semiconductor's middle in r²SCAN (PAW, 480 eV). A barrier joins r²SCAN's Fermi level to the bulk's HSE06 band edges through the electrostatic potential in that middle, with spin–orbit coupling in the valence edge. It is the named face's, and the interface energy is the mean of that face's and the opposite one's. The interface energy is against the bulk semiconductor and the strained contact, whose strain energy is the learned potential's, at the chemical potentials given, which are in the middle of any range that is left free, and against the pure element for any added atoms. That with no reservoir has each cell at the potentials that favour it least, of those that the two crystals allow. A relaxation has settled once its forces are under 0.12 eV/Å and the next step promises under 0.03 eV, or once they are under 0.35 eV/Å and two steps have gained under 0.03 eV.", "check_against_measurements": {"summary": "This method failed its comparison with measurements on such contacts. Against published electron barriers of 13 contacts on GaN and AlN, it was 1.16 eV off (root mean square), though studies of n-type and p-type layers differ by more than that among themselves. Within one study, the difference between two contacts was 1.00 eV off, which is worse than the 0.42 eV of predicting none. AlGaN₂, BN, most compounds and interface energies are unchecked. That comparison came before the search was made to favour stoichiometric faces, and a rerun of most of its cases was still worse than predicting none. The calculated gaps of GaN and AlN are 3.15 and 5.61 eV, against a measured 3.43 (Liu et al., MRS Proceedings) and 6.02 (Physical Review B 82, 075208, 2010). So these values are this method's, and aren't known to be a real contact's.", "properties": {}}, "notes": ["with one cell, the barrier is that of the arrangement found, and another search could give a different one", "on this polar face the barrier is rough, as the potential's slope in the semiconductor's middle is followed in a straight line to the face", "every interface is clean and at 0 K; the search lets the outer 3 to 4 Å of each crystal mix, which for a reactive metal can take up most or all of the contact, as that may be only 11 Å thick", "the search is short and can miss the lowest arrangement, and the barriers have no image lowering or band bending", "the k-mesh is shifted to leave out the zone's centre, so states at a band's very edge aren't sampled; a negative barrier means that the Fermi level lies in the band, and its size is rough", "VASP supplied the band edges' small steps from the k-mesh to the true extrema, and the spin–orbit shift", "in choosing the cells, any more or less N than a stoichiometric face has was priced at whichever end of the semiconductor's range of chemical potentials favours it least", "the search could add or remove outer atoms, so the element that meets the contact needn't be the one that usually ends this face"], "electron_barrier_eV": 1.6, "hole_barrier_eV": 4.01, "hse06_band_gap_eV": 5.61, "interface_energy_J_per_m2": 1.3, "interface_energy_with_no_reservoir_J_per_m2": 1.96, "values_are": "means over the cells", "cells_without_a_result": 0, "barrier_standard_error_eV": 0.27, "barrier_standard_error_is": "from the 0.27 eV by which such a contact's cells usually scatter", "chemical_potentials_against_the_elements_eV": {"Al": -1.63, "N": -1.63, "Ti": -0.69, "Te": -0.69}, "cells": [{"contact_face": "(0001)", "contact_strains_percent": [-3.2, -3.2], "area_angstrom2": 33.4, "formula": "Al36N36Te17Ti13", "electron_barrier_eV": 1.6, "hole_barrier_eV": 4.01, "interface_energy_J_per_m2": 1.3, "rough_electron_barrier_at_the_opposite_face_eV": 2.81, "k_mesh": [6, 6, 1], "largest_force_eV_per_angstrom": 0.074, "relaxation_settled": true, "thickest_mixed_layer_angstrom": 0.0, "contact_atoms": 30, "contact_atoms_over_3.6_angstrom_from_the_semiconductors": 24, "structure_from_the_learned_potential": {"lattice_angstrom": [[6.212, 0.0, 0.0], [-3.106, 5.38, 0.0], [-2.751, 2.398, 44.657]], "species": ["Te", "Te", "Te", "Ti", "N", "N", "N", "N", "Al", "Al", "Al", "Al", "N", "N", "N", "N", "Al", "Al", "Al", "Al", "N", "N", "N", "N", "Al", "Al", "Al", "Al", "N", "N", "N", "N", "Al", "Al", "Al", "Al", "N", "N", "N", "N", "Al", "Al", "Al", "Al", "N", "N", "N", "N", "Al", "Al", "Al", "Al", "N", "N", "N", "N", "Al", "Al", "Al", "Al", "N", "N", "N", "N", "Al", "Al", "Al", "Al", "N", "N", "N", "N", "Al", "Al", "Al", "Al", "Te", "Te", "Te", "Te", "Te", "Ti", "Ti", "Ti", "Te", "Te", "Te", "Ti", "Ti", "Ti", "Te", "Te", "Te", "Ti", "Ti", "Ti", "Te", "Te", "Te", "Ti", "Ti", "Ti"], "cartesian_positions_angstrom": [[4.141, 1.788, -13.628], [1.067, -0.006, -13.625], [1.05, 3.608, -13.63], [3.105, 3.582, -11.44], [1.673, 2.744, -10.344], [3.095, 5.242, -10.345], [4.548, 2.762, -10.341], [3.105, -0.003, -10.116], [-0.001, 1.79, -9.891], [1.472, 4.519, -9.581], [-1.478, 4.529, -9.58], [3.11, 1.701, -9.579], [0.0, 1.791, -7.918], [1.56, 4.474, -7.724], [-1.563, 4.478, -7.723], [3.108, 1.802, -7.722], [-0.002, 0.013, -7.172], [1.541, 2.68, -7.172], [-1.54, 2.682, -7.172], [3.106, -0.002, -7.151], [-0.001, 0.011, -5.282], [-1.542, 2.683, -5.282], [3.106, -0.001, -5.268], [1.542, 2.682, -5.282], [1.552, 4.482, -4.681], [3.106, 1.792, -4.681], [-1.554, 4.482, -4.681], [-0.0, 1.792, -4.663], [1.553, 4.483, -2.781], [3.106, 1.793, -2.781], [-1.553, 4.483, -2.781], [0.0, 1.793, -2.781], [0.0, 0.0, -2.193], [-1.553, 2.69, -2.193], [3.106, 0.0, -2.193], [1.553, 2.69, -2.193], [0.0, 0.0, -0.294], [-1.553, 2.69, -0.294], [3.106, 0.0, -0.294], [1.553, 2.69, -0.294], [1.553, 4.483, 0.294], [3.106, 1.793, 0.294], [-1.553, 4.483, 0.294], [0.0, 1.793, 0.294], [1.553, 4.483, 2.193], [3.106, 1.793, 2.193], [-1.553, 4.483, 2.193], [0.0, 1.793, 2.193], [0.0, 0.0, 2.781], [-1.553, 2.69, 2.781], [3.106, 0.0, 2.781], [1.553, 2.69, 2.781], [0.002, -0.004, 4.687], [-1.555, 2.694, 4.696], [3.108, -0.004, 4.687], [1.551, 2.694, 4.696], [1.555, 4.491, 5.269], [3.104, 1.787, 5.253], [-1.551, 4.491, 5.269], [-0.002, 1.787, 5.254], [3.099, 1.78, 7.162], [-0.007, 1.78, 7.162], [-1.545, 4.498, 7.198], [1.561, 4.498, 7.198], [1.545, 2.686, 7.692], [4.651, 2.686, 7.692], [0.01, 0.006, 7.778], [3.116, 0.006, 7.777], [1.526, 2.678, 9.581], [4.631, 2.678, 9.581], [3.139, 0.013, 9.772], [0.033, 0.012, 9.774], [-0.027, 1.85, 10.203], [3.079, 1.85, 10.203], [1.594, 4.413, 10.282], [-1.511, 4.413, 10.281], [-0.251, 3.174, 12.588], [2.855, 3.166, 12.59], [1.404, 0.606, 16.396], [1.405, 4.194, 16.414], [4.51, 2.396, 16.416], [0.37, 2.392, 18.176], [3.476, 4.196, 18.176], [3.465, 0.602, 18.179], [5.544, 0.604, 20.054], [2.439, 2.4, 20.054], [-0.667, 4.19, 20.054], [0.369, 2.397, 21.891], [3.475, 4.192, 21.894], [3.474, 0.605, 21.89], [4.511, 2.397, 23.724], [1.403, 4.192, 23.724], [1.406, 0.606, 23.725], [0.369, 2.399, 25.567], [3.475, 4.192, 25.562], [3.476, 0.605, 25.569], [5.554, 0.602, 27.393], [2.441, 2.407, 27.392], [-0.672, 4.19, 27.392], [0.37, 2.403, 29.257], [3.476, 4.19, 29.29], [3.477, 0.608, 29.237]]}, "structure_relaxed_in_r2scan": {"lattice_angstrom": [[6.212, 0.0, 0.0], [-3.106, 5.38, 0.0], [-2.751, 2.396, 44.596]], "species": ["Te", "Te", "Te", "Ti", "N", "N", "N", "N", "Al", "Al", "Al", "Al", "N", "N", "N", "N", "Al", "Al", "Al", "Al", "N", "N", "N", "N", "Al", "Al", "Al", "Al", "N", "N", "N", "N", "Al", "Al", "Al", "Al", "N", "N", "N", "N", "Al", "Al", "Al", "Al", "N", "N", "N", "N", "Al", "Al", "Al", "Al", "N", "N", "N", "N", "Al", "Al", "Al", "Al", "N", "N", "N", "N", "Al", "Al", "Al", "Al", "N", "N", "N", "N", "Al", "Al", "Al", "Al", "Te", "Te", "Te", "Te", "Te", "Ti", "Ti", "Ti", "Te", "Te", "Te", "Ti", "Ti", "Ti", "Te", "Te", "Te", "Ti", "Ti", "Ti", "Te", "Te", "Te", "Ti", "Ti", "Ti"], "cartesian_positions_angstrom": [[4.137, 1.788, -13.55], [1.058, -0.004, -13.549], [1.043, 3.604, -13.551], [3.107, 3.586, -11.462], [1.669, 2.742, -10.317], [3.094, 5.252, -10.318], [4.556, 2.764, -10.316], [3.106, -0.0, -10.068], [0.0, 1.793, -9.902], [1.48, 4.517, -9.581], [-1.487, 4.528, -9.581], [3.112, 1.713, -9.581], [0.0, 1.793, -7.892], [1.565, 4.472, -7.705], [-1.567, 4.478, -7.705], [3.109, 1.808, -7.705], [-0.002, 0.015, -7.176], [1.541, 2.68, -7.176], [-1.539, 2.684, -7.176], [3.106, -0.0, -7.172], [-0.001, 0.012, -5.271], [-1.542, 2.684, -5.271], [3.106, -0.0, -5.265], [1.542, 2.683, -5.271], [1.552, 4.483, -4.69], [3.106, 1.792, -4.69], [-1.552, 4.484, -4.69], [0.0, 1.793, -4.668], [1.553, 4.483, -2.781], [3.106, 1.793, -2.781], [-1.553, 4.483, -2.781], [0.0, 1.793, -2.781], [0.0, 0.0, -2.193], [-1.553, 2.69, -2.193], [3.106, 0.0, -2.193], [1.553, 2.69, -2.193], [0.0, 0.0, -0.294], [-1.553, 2.69, -0.294], [3.106, 0.0, -0.294], [1.553, 2.69, -0.294], [1.553, 4.483, 0.294], [3.106, 1.793, 0.294], [-1.553, 4.483, 0.294], [0.0, 1.793, 0.294], [1.553, 4.483, 2.193], [3.106, 1.793, 2.193], [-1.553, 4.483, 2.193], [0.0, 1.793, 2.193], [0.0, 0.0, 2.781], [-1.553, 2.69, 2.781], [3.106, 0.0, 2.781], [1.553, 2.69, 2.781], [0.003, -0.003, 4.68], [-1.554, 2.695, 4.689], [3.109, -0.003, 4.68], [1.552, 2.695, 4.689], [1.556, 4.492, 5.276], [3.105, 1.786, 5.258], [-1.55, 4.492, 5.276], [-0.001, 1.786, 5.258], [3.101, 1.778, 7.151], [-0.005, 1.778, 7.151], [-1.544, 4.499, 7.191], [1.562, 4.499, 7.191], [1.546, 2.685, 7.706], [4.652, 2.685, 7.706], [0.011, 0.005, 7.806], [3.117, 0.006, 7.806], [1.531, 2.672, 9.568], [4.637, 2.671, 9.568], [3.136, 0.01, 9.77], [0.03, 0.01, 9.772], [-0.02, 1.852, 10.214], [3.086, 1.852, 10.215], [1.59, 4.398, 10.328], [-1.515, 4.399, 10.328], [-0.226, 3.154, 12.561], [2.879, 3.151, 12.563], [1.398, 0.607, 16.387], [1.398, 4.196, 16.407], [4.503, 2.397, 16.412], [0.366, 2.395, 18.163], [3.471, 4.196, 18.164], [3.458, 0.603, 18.168], [5.539, 0.605, 20.054], [2.433, 2.399, 20.054], [-0.673, 4.191, 20.054], [0.362, 2.398, 21.884], [3.469, 4.192, 21.885], [3.468, 0.604, 21.883], [4.504, 2.397, 23.726], [1.397, 4.191, 23.727], [1.399, 0.605, 23.727], [0.363, 2.397, 25.573], [3.468, 4.192, 25.57], [3.47, 0.606, 25.572], [5.544, 0.6, 27.395], [2.434, 2.403, 27.395], [-0.677, 4.19, 27.396], [0.362, 2.4, 29.264], [3.471, 4.189, 29.296], [3.47, 0.606, 29.251]]}}], "notes_on_the_results": {"notes": ["the search could add or remove atoms at the chemical potentials given, as if from a reservoir, and the interface energy includes what that gained; had the two crystals been their only source, with pure elements left over, the same cells would give 1.96 J/m², or less if those elements reacted in turn"]}, "run_times": ["structure search with the learned potential PET-MAD (102 atoms): 466 s on 16 vCPUs (AMD EPYC).", "r²SCAN relaxation in our DFT code (102 atoms): 209 s on 16 vCPUs (AMD EPYC).", "r²SCAN single point in our DFT code (102 atoms): 594 s on 16 vCPUs (AMD EPYC)."]}